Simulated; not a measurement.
{"series": "Exchange of NEt2 in M(NEt2)3 with H2O, in the gas", "what_changes": "the central atom, M", "about": "These values are gathered from the members' own records, and the series may have further members that aren't given here. A pair of members is compared in the methods that have both. The methods disagree on it if two put it in opposite orders, each by more than any stated margin, and it's otherwise too close to tell if one is within that margin. Signs are counted likewise. A percentage is null where the mean size is within the margin. Agreement between methods doesn't show that they're right.", "quantities": [{"quantity": "the reaction's enthalpy at 298 K, in kJ/mol", "methods_and_checks": ["Single points, in Gaussian bases, on PBE0-D3(BJ) structures, with shared vibrational and spin–orbit terms. CCSD(T) is in a triple-zeta basis, with MP2's correction to quadruple zeta. A member may never have been made. The check that follows covers only the members that are marked as within it. On 30 measured exchange enthalpies (nearly all the mean, per ligand, of replacing all of a centre's halides, methyls or hydrides with HF or water), ωB97M-V is off by a mean of 5 kJ/mol (11%), and passes the marks that were set beforehand."], "members": [{"member": "Y(NEt2)3", "ωB97M-V": -67.4, "PBE0-D3(BJ)": -61.7, "r²SCAN-D4": -65.4, "ωB97M(2)": -67.6, "CCSD(T)": -62.0}, {"member": "La(NEt2)3", "ωB97M-V": -72.4, "PBE0-D3(BJ)": -67.5, "r²SCAN-D4": -72.2, "ωB97M(2)": -71.2, "CCSD(T)": -65.8}, {"member": "B(NEt2)3", "ωB97M-V": -30.4, "PBE0-D3(BJ)": -30.1, "r²SCAN-D4": -34.8, "ωB97M(2)": -30.1, "CCSD(T)": -28.8}, {"member": "Al(NEt2)3", "ωB97M-V": -50.2, "PBE0-D3(BJ)": -48.7, "r²SCAN-D4": -54.4, "ωB97M(2)": -53.4, "CCSD(T)": -54.3}, {"member": "Ga(NEt2)3", "ωB97M-V": -23.5, "PBE0-D3(BJ)": -24.2, "r²SCAN-D4": -27.9, "ωB97M(2)": -26.4, "CCSD(T)": -23.6}, {"member": "In(NEt2)3", "ωB97M-V": -24.1, "PBE0-D3(BJ)": -23.2, "r²SCAN-D4": -30.4, "ωB97M(2)": -25.8, "CCSD(T)": -20.8}, {"member": "P(NEt2)3", "ωB97M-V": -24.0, "PBE0-D3(BJ)": -22.0, "r²SCAN-D4": -30.9, "ωB97M(2)": -23.4, "CCSD(T)": -20.5}, {"member": "As(NEt2)3", "ωB97M-V": -24.1, "PBE0-D3(BJ)": -21.6, "r²SCAN-D4": -30.0, "ωB97M(2)": -23.9, "CCSD(T)": -18.6}, {"member": "Sb(NEt2)3", "ωB97M-V": -29.1, "PBE0-D3(BJ)": -26.5, "r²SCAN-D4": -35.8, "ωB97M(2)": -28.5, "CCSD(T)": -23.4}, {"member": "Bi(NEt2)3", "ωB97M-V": -29.7, "PBE0-D3(BJ)": -27.5, "r²SCAN-D4": -35.6, "ωB97M(2)": -28.1}], "agreement": {"margin": 4.0, "all methods": {"on_each_member's_sign": {"agree": 10, "disagree": 0}, "on_each_pair's_order": {"agree": 28, "disagree": 0, "too_close_to_tell": 17}}, "PBE0-D3(BJ) against ωB97M-V": {"on_each_member's_sign": {"agree": 10, "disagree": 0}, "on_each_pair's_order": {"agree": 33, "disagree": 0, "too_close_to_tell": 12}, "mean_difference": 2.19, "mean_absolute_difference_as_percent_of_the_mean_size": 6.2, "mean_absolute_difference_in_changes_between_members_as_percent_of_their_mean_size": 11.4}, "r²SCAN-D4 against ωB97M-V": {"on_each_member's_sign": {"agree": 10, "disagree": 0}, "on_each_pair's_order": {"agree": 35, "disagree": 0, "too_close_to_tell": 10}, "mean_difference": -4.25, "mean_absolute_difference_as_percent_of_the_mean_size": 12.5, "mean_absolute_difference_in_changes_between_members_as_percent_of_their_mean_size": 16.2}, "ωB97M(2) against ωB97M-V": {"on_each_member's_sign": {"agree": 10, "disagree": 0}, "on_each_pair's_order": {"agree": 30, "disagree": 0, "too_close_to_tell": 15}, "mean_difference": -0.35, "mean_absolute_difference_as_percent_of_the_mean_size": 3.3, "mean_absolute_difference_in_changes_between_members_as_percent_of_their_mean_size": 9.6}, "CCSD(T) against ωB97M-V": {"on_each_member's_sign": {"agree": 9, "disagree": 0}, "on_each_pair's_order": {"agree": 25, "disagree": 0, "too_close_to_tell": 11}, "mean_difference": 3.04, "mean_absolute_difference_as_percent_of_the_mean_size": 10.4, "mean_absolute_difference_in_changes_between_members_as_percent_of_their_mean_size": 18.2}}}, {"quantity": "the saddle point's enthalpy over the separate reactants at 298 K, in kJ/mol", "methods_and_checks": ["Single points, in Gaussian bases, on PBE0-D3(BJ) structures, with shared vibrational and spin–orbit terms. CCSD(T) is in a triple-zeta basis, with MP2's correction to quadruple zeta. A member may never have been made. The check that follows covers only the members that are marked as within it. A check on 9 measured activation energies (of β-hydride elimination from alkyls of B, Al and Ga, and of the decay of SiH4, Si2H6 and GeH4) missed its marks, as only 5 gave a saddle in PBE0. With ωB97M-V added for such saddles, 9 of the same cases give one, and ωB97M-V is off by a mean of 10 kJ/mol (6.3%), and most on Si2H6, whose saddle lies under its products. Its changes between like molecules are 83% off, and too few are clear for a verdict. Any complex of the two reactants isn't calculated here. Where a Lewis acid meets a base such as NH3 or H2O, the barrier from their complex can be higher by 100 kJ/mol or more."], "members": [{"member": "B(NEt2)3", "ωB97M-V": 99.6, "PBE0-D3(BJ)": 97.7, "r²SCAN-D4": 91.4, "ωB97M(2)": 104.6, "CCSD(T)": 105.1}, {"member": "Al(NEt2)3", "note": "The saddle lies below the separate reactants, which first bind to each other. In enthalpy the saddle lies below the separate products, so parting those takes more than this barrier.", "ωB97M-V": -58.2, "PBE0-D3(BJ)": -63.6, "r²SCAN-D4": -68.1, "ωB97M(2)": -54.8, "CCSD(T)": -56.0}, {"member": "Ga(NEt2)3", "note": "The saddle lies below the separate reactants, which first bind to each other. In enthalpy the saddle lies below the separate products, so parting those takes more than this barrier.", "ωB97M-V": -27.2, "PBE0-D3(BJ)": -31.7, "r²SCAN-D4": -37.6, "ωB97M(2)": -24.7}, {"member": "In(NEt2)3", "note": "The saddle lies below the separate reactants, which first bind to each other. In enthalpy the saddle lies below the separate products, so parting those takes more than this barrier.", "ωB97M-V": -53.2, "PBE0-D3(BJ)": -55.0, "r²SCAN-D4": -63.7, "ωB97M(2)": -50.5}, {"member": "P(NEt2)3", "ωB97M-V": 124.6, "PBE0-D3(BJ)": 126.1, "r²SCAN-D4": 109.0, "ωB97M(2)": 127.7}, {"member": "As(NEt2)3", "ωB97M-V": 68.0, "PBE0-D3(BJ)": 63.0, "r²SCAN-D4": 51.2, "ωB97M(2)": 69.1}, {"member": "Sb(NEt2)3", "ωB97M-V": 19.2, "PBE0-D3(BJ)": 12.3, "r²SCAN-D4": 2.6, "ωB97M(2)": 20.5}, {"member": "Bi(NEt2)3", "note": "The saddle lies below the separate reactants, which first bind to each other.", "ωB97M-V": -1.9, "PBE0-D3(BJ)": -9.1, "r²SCAN-D4": -17.2, "ωB97M(2)": -0.1}], "agreement": {"margin": 4.0, "all methods": {"on_each_member's_sign": {"agree": 6, "disagree": 0, "too_close_to_tell": 2}, "on_each_pair's_order": {"agree": 28, "disagree": 0}}, "PBE0-D3(BJ) against ωB97M-V": {"on_each_member's_sign": {"agree": 7, "disagree": 0, "too_close_to_tell": 1}, "on_each_pair's_order": {"agree": 28, "disagree": 0}, "mean_difference": -3.9, "mean_absolute_difference_as_percent_of_the_mean_size": 7.6, "mean_absolute_difference_in_changes_between_members_as_percent_of_their_mean_size": 4.1}, "r²SCAN-D4 against ωB97M-V": {"on_each_member's_sign": {"agree": 6, "disagree": 0, "too_close_to_tell": 2}, "on_each_pair's_order": {"agree": 28, "disagree": 0}, "mean_difference": -12.9, "mean_absolute_difference_as_percent_of_the_mean_size": 22.9, "mean_absolute_difference_in_changes_between_members_as_percent_of_their_mean_size": 4.9}, "ωB97M(2) against ωB97M-V": {"on_each_member's_sign": {"agree": 7, "disagree": 0, "too_close_to_tell": 1}, "on_each_pair's_order": {"agree": 28, "disagree": 0}, "mean_difference": 2.61, "mean_absolute_difference_as_percent_of_the_mean_size": 4.6, "mean_absolute_difference_in_changes_between_members_as_percent_of_their_mean_size": 1.8}, "CCSD(T) against ωB97M-V": {"on_each_member's_sign": {"agree": 2, "disagree": 0}, "on_each_pair's_order": {"agree": 1, "disagree": 0}, "mean_difference": 3.85, "mean_absolute_difference_as_percent_of_the_mean_size": 4.9, "mean_absolute_difference_in_changes_between_members_as_percent_of_their_mean_size": 2.1}}}]}